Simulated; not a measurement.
{"formula": "Sm3CuSiS7", "space_group": "P6_3", "property": "infrared spectrum", "method": {"name": "r²SCAN, from the harmonic vibrations at Γ and the Born charges", "program": "our DFT code", "known_error": "In our tests of r²SCAN on 200 measured infrared and Raman lines of 41 crystals, half of the frequencies were within 1.6% and nine in ten within 7%, soft ones worst, but no intensity was compared with a measurement; none of those tests used our PAW files with 4f in the core."}, "notes": ["By symmetry, the optical modes are 12E2, seen in Raman spectra alone; 11A + 11E1, seen in both Raman and infrared spectra; and 12B, seen in neither.", "Only a few kinds of bond are examined in naming a mode's motion, so it may also stretch others.", "The lines are at their harmonic, transverse frequencies. Stability away from Γ wasn't calculated. Intensities are areas, averaged over directions and for a mole of the formula as it's written. A relative one has the largest as 100, and is null where symmetry forbids the line. Brackets give the direction of the field that is absorbed. Only the main shares of the kinetic energy are given.", "The remaining notes are on the crystal's structure and ground state.", "Sm is calculated as trivalent, with its 4f electrons held in the core, so their moment and levels are left out. Its PAW file is pslibrary's, regenerated with an added f projector that was set by agreement with VASP.", "Sm's empty 4f level may really lie below the conduction band, and narrow the gap.", "r²SCAN puts Cu's and Ag's filled d levels too high, so such a compound's gap is typically 0.6 to 1.1 eV too narrow, and can close."], "structure": {"cell": {"a": 10.063, "c": 5.738}, "sites": [["Sm", "6c", 0.1257, 0.357, 0], ["Cu", "2a", 0, 0, 0.47], ["Si", "2b", "1/3", "2/3", 0.5881], ["S", "2b", "1/3", "2/3", 0.2222], ["S", "6c", 0.0892, 0.253, 0.4813], ["S", "6c", 0.1106, 0.5866, 0.7327]], "relaxed_in": "r²SCAN", "starting_structure": "a calculated one from the Materials Project"}, "values": {"infrared_active_lines": 22, "strongest_line_cm-1": 259, "its_intensity_km_per_mol": 1467, "total_intensity_km_per_mol": 5131, "highest_polar_longitudinal_frequency_cm-1": 570, "lines": [{"frequency_cm-1": 52, "symmetry": "A (∥ c)", "relative_intensity": 1, "raman_active": true, "kinetic_energy": "Sm 80%"}, {"frequency_cm-1": 74, "symmetry": "A (∥ c)", "relative_intensity": 2, "raman_active": true, "kinetic_energy": "Cu 76%, Sm 17%"}, {"frequency_cm-1": 79, "symmetry": "E1 (⊥ c)", "relative_intensity": 0, "raman_active": true, "kinetic_energy": "Sm 92%"}, {"frequency_cm-1": 82, "symmetry": "E2", "relative_intensity": null, "raman_active": true, "kinetic_energy": "Sm 92%"}, {"frequency_cm-1": 89, "symmetry": "B", "relative_intensity": null, "raman_active": false, "kinetic_energy": "Sm 84%"}, {"frequency_cm-1": 89, "symmetry": "E2", "relative_intensity": null, "raman_active": true, "kinetic_energy": "Sm 84%"}, {"frequency_cm-1": 94, "symmetry": "B", "relative_intensity": null, "raman_active": false, "kinetic_energy": "Sm 92%"}, {"frequency_cm-1": 98, "symmetry": "B", "relative_intensity": null, "raman_active": false, "kinetic_energy": "Cu 98%"}, {"frequency_cm-1": 108, "symmetry": "E1 (⊥ c)", "relative_intensity": 2, "raman_active": true, "kinetic_energy": "Sm 77%"}, {"frequency_cm-1": 111, "symmetry": "E2", "relative_intensity": null, "raman_active": true, "kinetic_energy": "Sm 80%"}, {"frequency_cm-1": 118, "symmetry": "E2", "relative_intensity": null, "raman_active": true, "kinetic_energy": "Cu 53%, S 27%, Sm 19%"}, {"frequency_cm-1": 130, "symmetry": "E1 (⊥ c)", "relative_intensity": 3, "raman_active": true, "kinetic_energy": "Cu 47%, S 32%, Sm 18%"}, {"frequency_cm-1": 130, "symmetry": "B", "relative_intensity": null, "raman_active": false, "kinetic_energy": "Sm 93%"}, {"frequency_cm-1": 140, "symmetry": "E1 (⊥ c)", "relative_intensity": 45, "raman_active": true, "kinetic_energy": "S 52%, Sm 32%, Si 16%"}, {"frequency_cm-1": 141, "symmetry": "A (∥ c)", "relative_intensity": 5, "raman_active": true, "kinetic_energy": "S 53%, Sm 36%"}, {"frequency_cm-1": 152, "symmetry": "E2", "relative_intensity": null, "raman_active": true, "kinetic_energy": "S 61%, Si 22%"}, {"frequency_cm-1": 156, "symmetry": "A (∥ c)", "relative_intensity": 2, "raman_active": true, "kinetic_energy": "Sm 69%, S 27%"}, {"frequency_cm-1": 171, "symmetry": "B", "relative_intensity": null, "raman_active": false, "kinetic_energy": "S 68%, Sm 19%"}, {"frequency_cm-1": 175, "symmetry": "E1 (⊥ c)", "relative_intensity": 5, "raman_active": true, "kinetic_energy": "S 92%"}, {"frequency_cm-1": 176, "symmetry": "A (∥ c)", "relative_intensity": 52, "raman_active": true, "kinetic_energy": "S 67%, Sm 24%"}, {"frequency_cm-1": 181, "symmetry": "E2", "relative_intensity": null, "raman_active": true, "kinetic_energy": "S 93%"}, {"frequency_cm-1": 194, "symmetry": "E1 (⊥ c)", "relative_intensity": 2, "raman_active": true, "kinetic_energy": "S 91%"}, {"frequency_cm-1": 212, "symmetry": "B", "relative_intensity": null, "raman_active": false, "kinetic_energy": "S 90%"}, {"frequency_cm-1": 218, "symmetry": "A (∥ c)", "relative_intensity": 0, "raman_active": true, "kinetic_energy": "S 87%"}, {"frequency_cm-1": 221, "symmetry": "E2", "relative_intensity": null, "raman_active": true, "kinetic_energy": "S 97%"}, {"frequency_cm-1": 228, "symmetry": "E2", "relative_intensity": null, "raman_active": true, "kinetic_energy": "S 94%"}, {"frequency_cm-1": 230, "symmetry": "E1 (⊥ c)", "relative_intensity": 7, "raman_active": true, "kinetic_energy": "S 93%"}, {"frequency_cm-1": 245, "symmetry": "A (∥ c)", "relative_intensity": 1, "raman_active": true, "kinetic_energy": "S 95%"}, {"frequency_cm-1": 250, "symmetry": "B", "relative_intensity": null, "raman_active": false, "kinetic_energy": "S 98%"}, {"frequency_cm-1": 259, "symmetry": "E1 (⊥ c)", "relative_intensity": 100, "raman_active": true, "kinetic_energy": "S 83%"}, {"frequency_cm-1": 267, "symmetry": "E2", "relative_intensity": null, "raman_active": true, "kinetic_energy": "S 91%"}, {"frequency_cm-1": 268, "symmetry": "B", "relative_intensity": null, "raman_active": false, "kinetic_energy": "S 96%"}, {"frequency_cm-1": 290, "symmetry": "A (∥ c)", "relative_intensity": 7, "raman_active": true, "kinetic_energy": "S 86%"}, {"frequency_cm-1": 292, "symmetry": "E2", "relative_intensity": null, "raman_active": true, "kinetic_energy": "S 89%"}, {"frequency_cm-1": 299, "symmetry": "B", "relative_intensity": null, "raman_active": false, "kinetic_energy": "S 96%"}, {"frequency_cm-1": 303, "symmetry": "E1 (⊥ c)", "relative_intensity": 1, "raman_active": true, "kinetic_energy": "S 95%"}, {"frequency_cm-1": 306, "symmetry": "B", "relative_intensity": null, "raman_active": false, "kinetic_energy": "S 90%"}, {"frequency_cm-1": 316, "symmetry": "A (∥ c)", "relative_intensity": 3, "raman_active": true, "kinetic_energy": "S 97%", "motion": "stretches Cu–S"}, {"frequency_cm-1": 324, "symmetry": "E2", "relative_intensity": null, "raman_active": true, "kinetic_energy": "S 81%, Cu 18%", "motion": "stretches Cu–S"}, {"frequency_cm-1": 327, "symmetry": "E1 (⊥ c)", "relative_intensity": 0, "raman_active": true, "kinetic_energy": "S 80%, Cu 19%", "motion": "stretches Cu–S"}, {"frequency_cm-1": 398, "symmetry": "B", "relative_intensity": null, "raman_active": false, "kinetic_energy": "S 99%"}, {"frequency_cm-1": 399, "symmetry": "A (∥ c)", "relative_intensity": 0, "raman_active": true, "kinetic_energy": "S 100%"}, {"frequency_cm-1": 499, "symmetry": "E1 (⊥ c)", "relative_intensity": 68, "raman_active": true, "kinetic_energy": "Si 61%, S 38%", "motion": "stretches Si–S"}, {"frequency_cm-1": 517, "symmetry": "E2", "relative_intensity": null, "raman_active": true, "kinetic_energy": "Si 61%, S 39%", "motion": "stretches Si–S"}, {"frequency_cm-1": 552, "symmetry": "A (∥ c)", "relative_intensity": 41, "raman_active": true, "kinetic_energy": "Si 61%, S 39%", "motion": "stretches Si–S"}, {"frequency_cm-1": 557, "symmetry": "B", "relative_intensity": null, "raman_active": false, "kinetic_energy": "Si 62%, S 38%", "motion": "stretches Si–S"}]}, "ground_state": {"method": "r²SCAN", "program": "our DFT code", "energy_above_hull_meV_per_atom": 0, "magnetic_order_without_4f_moments": "none"}, "notes_on_the_results": {"notes": ["The Born charges, as means over directions and each element's atoms, are 4.05 for Sm, 0.25 for Cu, 2.93 for Si and −2.19 for S. A line's dipole needn't follow from the mean Born charges, since their principal values run from 3.20 to 5.07 for Sm and from −2.79 to −1.48 for S."]}, "run_times": {"this_property": ["Our DFT code, r²SCAN DFPT Γ-point phonons, permittivity and Born charges with their ground state (24 atoms, 45 k-points, 288-point k-mesh for the field's response in a reduced basis): 40 min on 16 vCPUs (Intel Xeon)."]}}